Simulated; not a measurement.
{"material": "Ni₃Si on AlGaN₂(10-10)", "family": "contacts to nitride semiconductors", "design": {"semiconductor": "AlGaN2", "face": "(10-10)", "contact": "Ni3Si"}, "name": "Ni₃Si on AlGaN₂(10-10)", "semiconductor": "AlGaN2", "semiconductor_face": "(10-10)", "contact": "Ni3Si", "contact_structure": "Cu₃Au type", "contact_space_group": "Pm-3m", "spin": "none, so any magnetic order is left out", "terminating_element": null, "segregated_element": null, "method": "Periodic cells of alternating semiconductor and contact, each with two interfaces and its own orientation of the contact, which takes the strain. The learned potential PET-MAD chose each cell's endings and arrangement. Our DFT code then relaxed all but the semiconductor's middle in r²SCAN (PAW, 480 eV). A barrier joins r²SCAN's Fermi level to the bulk's HSE06 band edges through the electrostatic potential in that middle, with spin–orbit coupling in the valence edge. It is the named face's, and the interface energy is the mean of that face's and the opposite one's. The interface energy is against the bulk semiconductor and the strained contact, whose strain energy is the learned potential's, at the chemical potentials given, which are in the middle of any range that is left free, and against the pure element for any added atoms. That with no reservoir has each cell at the potentials that favour it least, of those that the two crystals allow with the difference between the two mixed elements held as given. A relaxation has settled once its forces are under 0.12 eV/Å and the next step promises under 0.03 eV, or once they are under 0.35 eV/Å and two steps have gained under 0.03 eV.", "check_against_measurements": {"summary": "This method failed its comparison with measurements on such contacts. Against published electron barriers of 13 contacts on GaN and AlN, it was 1.16 eV off (root mean square), though studies of n-type and p-type layers differ by more than that among themselves. Within one study, the difference between two contacts was 1.00 eV off, which is worse than the 0.42 eV of predicting none. AlGaN₂, BN, most compounds and interface energies are unchecked. That comparison came before the search was made to favour stoichiometric faces, and a rerun of most of its cases was still worse than predicting none. The calculated gaps of GaN and AlN are 3.15 and 5.61 eV, against a measured 3.43 (Liu et al., MRS Proceedings) and 6.02 (Physical Review B 82, 075208, 2010). So these values are this method's, and aren't known to be a real contact's.", "properties": {}}, "notes": ["with one cell, the barrier is that of the arrangement found, and another search could give a different one", "this face is nonpolar, but the ordered crystal's two sides differ, so the barrier is one side's, and is rough, as the potential's slope in the semiconductor's middle is followed in a straight line to the face", "every interface is clean and at 0 K; the search lets the outer 3 to 4 Å of each crystal mix, which for a reactive metal can take up most or all of the contact, as that may be only 11 Å thick", "the search is short and can miss the lowest arrangement, and the barriers have no image lowering or band bending", "the k-mesh is shifted to leave out the zone's centre, so states at a band's very edge aren't sampled; a negative barrier means that the Fermi level lies in the band, and its size is rough", "VASP supplied the band edges' small steps from the k-mesh to the true extrema, and the spin–orbit shift", "the two mixed elements' chemical potentials differ as the energies of formation of AlN and GaN do, or as nearly as the contact allows", "in choosing the cells, any more or less N than a stoichiometric face has was priced at whichever end of the semiconductor's range of chemical potentials favours it least", "AlGaN₂ is an ordered crystal, which stands for the alloy with equal parts"], "electron_barrier_eV": 1.86, "hole_barrier_eV": 2.32, "hse06_band_gap_eV": 4.18, "interface_energy_J_per_m2": 2.17, "interface_energy_with_no_reservoir_J_per_m2": 2.61, "values_are": "means over the cells", "cells_without_a_result": 0, "barrier_standard_error_eV": 0.27, "barrier_standard_error_is": "from the 0.27 eV by which such a contact's cells usually scatter", "chemical_potentials_against_the_elements_eV": {"Al": -2.6, "Ga": -0.65, "N": -0.65, "Ni": -0.29, "Si": -0.87}, "cells": [{"contact_face": "(100)", "contact_strains_percent": [4.0, -3.7], "area_angstrom2": 48.1, "formula": "Al27Ga30N57Ni51Si20", "electron_barrier_eV": 1.86, "hole_barrier_eV": 2.32, "interface_energy_J_per_m2": 2.17, "rough_electron_barrier_at_the_opposite_face_eV": 1.45, "k_mesh": [6, 4, 1], "largest_force_eV_per_angstrom": 0.059, "relaxation_settled": true, "thickest_mixed_layer_angstrom": 0.0, "contact_atoms": 71, "contact_atoms_over_3.6_angstrom_from_the_semiconductors": 53, "structure_from_the_learned_potential": {"lattice_angstrom": [[0.0, 5.098, 0.0], [-9.436, 0.0, 0.0], [-0.806, 2.15, 42.128]], "species": ["Ni", "Ni", "Ni", "Ni", "Ni", "Ni", "Ni", "Ni", "Si", "Ni", "Si", "Ni", "Ni", "Si", "Ni", "Si", "N", "N", "N", "Ga", "Ga", "Ga", "Al", "Al", "N", "Al", "N", "N", "N", "Ga", "N", "N", "Ga", "Ga", "Al", "N", "Al", "Al", "N", "N", "N", "N", "N", "Ga", "Ga", "Ga", "Al", "N", "Al", "N", "Al", "N", "Ga", "N", "Ga", "N", "Ga", "N", "Al", "N", "Al", "N", "Al", "N", "Ga", "N", "Ga", "N", "Ga", "N", "Al", "N", "Al", "N", "Al", "N", "Ga", "N", "Ga", "N", "Ga", "N", "Al", "N", "Al", "N", "Al", "N", "Ga", "N", "Ga", "N", "Ga", "N", "Al", "N", "Al", "N", "Al", "N", "Ga", "N", "Ga", "N", "Ga", "N", "Al", "Al", "N", "Al", "N", "N", "Ga", "N", "Ga", "N", "Ga", "N", "N", "Al", "N", "Al", "N", "Al", "N", "Ga", "Ga", "Ga", "N", "N", "Ni", "Si", "Si", "Ni", "Ni", "Si", "Si", "Ni", "Ni", "Ni", "Ni", "Ni", "Ni", "Ni", "Ni", "Ni", "Ni", "Ni", "Ni", "Si", "Si", "Si", "Si", "Ni", "Ni", "Ni", "Ni", "Ni", "Ni", "Ni", "Ni", "Ni", "Ni", "Ni", "Ni", "Si", "Si", "Si", "Si", "Ni", "Ni", "Ni", "Ni", "Ni", "Ni", "Ni", "Ni", "Ni", "Ni", "Ni", "Ni", "Si", "Si", "Si", "Si"], "cartesian_positions_angstrom": [[-1.469, 2.07, -16.957], [-8.548, 2.159, -16.865], [-1.478, 4.724, -16.708], [-3.823, 4.561, -16.523], [-3.824, 1.906, -16.619], [-6.215, 1.952, -16.582], [-6.167, 4.546, -16.462], [-8.46, 4.88, -16.442], [-0.305, 3.377, -15.387], [-2.465, 3.139, -15.08], [-4.94, 3.209, -15.036], [-0.542, 1.123, -14.933], [-7.57, 3.197, -14.882], [-2.635, 0.376, -14.721], [-4.96, 0.508, -14.526], [-7.769, 0.156, -14.098], [-3.347, 0.619, -13.146], [-6.374, 0.581, -13.135], [-9.173, 0.616, -13.144], [-9.113, 2.569, -13.121], [-6.302, 2.528, -13.086], [-3.257, 2.557, -13.083], [-3.18, 5.096, -11.379], [-9.424, 5.104, -11.375], [-9.426, 3.212, -11.376], [-6.288, 5.088, -11.332], [-3.168, 3.211, -11.325], [-6.276, 3.199, -11.31], [-1.578, 0.569, -10.505], [-1.567, 2.527, -10.462], [-4.725, 0.571, -10.437], [-7.864, 0.567, -10.431], [-7.86, 2.523, -10.398], [-4.721, 2.521, -10.383], [-1.573, 5.101, -8.647], [-1.568, 3.204, -8.662], [-4.719, 5.1, -8.608], [-7.865, 5.1, -8.607], [-7.865, 3.207, -8.617], [-4.718, 3.209, -8.605], [-3.138, 0.579, -7.732], [-0.01, 0.579, -7.73], [-6.292, 0.58, -7.714], [-0.008, 2.542, -7.712], [-3.134, 2.544, -7.712], [-6.293, 2.541, -7.696], [-6.29, 0.008, -5.889], [-6.292, 3.214, -5.9], [-3.142, 0.009, -5.898], [-3.143, 3.212, -5.91], [-9.439, 0.009, -5.898], [-9.438, 3.212, -5.911], [-7.864, 2.55, -4.994], [-7.864, 0.584, -4.994], [-4.718, 2.55, -4.994], [-4.718, 0.584, -4.994], [-1.573, 2.55, -4.994], [-1.573, 0.584, -4.994], [-4.718, 0.012, -3.178], [-4.718, 3.217, -3.178], [-1.573, 0.012, -3.178], [-1.573, 3.217, -3.178], [-7.864, 0.012, -3.178], [-7.864, 3.217, -3.178], [-6.291, 2.55, -2.27], [-6.291, 0.584, -2.27], [-3.145, 2.55, -2.27], [-3.145, 0.584, -2.27], [-9.436, 2.55, -2.27], [-9.436, 0.584, -2.27], [-3.145, 0.012, -0.454], [-3.145, 3.217, -0.454], [-9.436, 0.012, -0.454], [-9.436, 3.217, -0.454], [-6.291, 0.012, -0.454], [-6.291, 3.217, -0.454], [-4.718, 2.55, 0.454], [-4.718, 0.584, 0.454], [-1.573, 2.55, 0.454], [-1.573, 0.584, 0.454], [-7.864, 2.55, 0.454], [-7.864, 0.584, 0.454], [-1.573, 0.012, 2.27], [-1.573, 3.217, 2.27], [-7.864, 0.012, 2.27], [-7.864, 3.217, 2.27], [-4.718, 0.012, 2.27], [-4.718, 3.217, 2.27], [-3.145, 2.55, 3.178], [-3.145, 0.584, 3.178], [-9.436, 2.55, 3.178], [-9.436, 0.584, 3.178], [-6.291, 2.55, 3.178], [-6.291, 0.584, 3.178], [-9.436, 0.012, 4.994], [-9.436, 3.217, 4.994], [-6.291, 0.012, 4.994], [-6.291, 3.217, 4.994], [-3.145, 0.012, 4.994], [-3.145, 3.217, 4.994], [-1.575, 2.552, 5.894], [-1.579, 0.586, 5.918], [-7.864, 2.55, 5.884], [-7.865, 0.587, 5.904], [-4.714, 2.55, 5.886], [-4.712, 0.587, 5.912], [-7.868, 5.108, 7.711], [-4.703, 5.107, 7.722], [-4.703, 3.216, 7.706], [-1.585, 5.108, 7.733], [-7.864, 3.214, 7.706], [-1.581, 3.215, 7.72], [-6.28, 2.54, 8.568], [-6.279, 0.584, 8.609], [-0.002, 2.544, 8.593], [-0.015, 0.584, 8.631], [-3.146, 2.551, 8.618], [-3.149, 0.583, 8.711], [-6.264, 3.22, 10.38], [-6.31, 5.102, 10.411], [-9.427, 3.218, 10.413], [-9.421, 5.102, 10.442], [-3.146, 3.219, 10.443], [-3.157, 5.108, 10.544], [-7.862, 0.61, 11.243], [-7.824, 2.531, 11.267], [-1.556, 2.601, 11.355], [-4.728, 2.592, 11.354], [-4.769, 0.593, 11.448], [-1.547, 0.596, 11.453], [-7.729, 0.178, 13.159], [-5.404, 0.375, 13.177], [-1.23, 0.325, 13.248], [-5.818, 3.124, 13.418], [-1.19, 3.118, 13.548], [-8.194, 3.033, 13.653], [-3.462, 3.013, 13.69], [-9.371, 1.522, 14.862], [-4.662, 1.619, 14.994], [-4.633, 4.302, 15.157], [-2.284, 1.546, 15.004], [-9.346, 4.241, 15.2], [-6.99, 1.654, 15.056], [-2.284, 4.257, 15.278], [-6.982, 4.257, 15.253], [-1.055, 2.792, 16.811], [-8.211, 0.532, 16.842], [-5.773, 2.864, 16.843], [-3.492, 0.521, 16.864], [-1.099, 0.439, 16.881], [-8.155, 2.91, 16.801], [-5.824, 0.457, 16.886], [-3.447, 2.912, 16.816], [-9.353, 1.675, 18.663], [-6.999, 4.227, 18.47], [-4.636, 1.688, 18.663], [-2.277, 4.206, 18.469], [-2.277, 1.678, 18.632], [-9.352, 4.208, 18.491], [-6.998, 1.688, 18.622], [-4.634, 4.224, 18.517], [-1.111, 3.053, 20.298], [-8.148, 0.295, 20.285], [-5.842, 3.052, 20.289], [-3.44, 0.3, 20.292], [-1.087, 0.36, 20.28], [-8.173, 2.986, 20.302], [-5.813, 0.372, 20.28], [-3.462, 2.983, 20.308], [-9.343, 1.663, 21.906], [-6.988, 4.233, 22.125], [-4.652, 1.673, 21.921], [-2.278, 4.227, 22.112], [-2.28, 1.664, 21.948], [-9.338, 4.244, 22.089], [-6.99, 1.679, 21.949], [-4.653, 4.211, 22.079], [-1.02, 2.826, 23.683], [-8.142, 0.573, 23.773], [-5.822, 2.788, 23.791], [-3.554, 0.496, 23.724], [-1.093, 0.49, 23.703], [-8.133, 2.928, 23.753], [-5.842, 0.32, 23.871], [-3.486, 2.89, 23.673]]}, "structure_relaxed_in_r2scan": {"lattice_angstrom": [[0.0, 5.098, 0.0], [-9.436, 0.0, 0.0], [-0.782, 2.13, 42.111]], "species": ["Ni", "Ni", "Ni", "Ni", "Ni", "Ni", "Ni", "Ni", "Si", "Ni", "Si", "Ni", "Ni", "Si", "Ni", "Si", "N", "N", "N", "Ga", "Ga", "Ga", "Al", "Al", "N", "Al", "N", "N", "N", "Ga", "N", "N", "Ga", "Ga", "Al", "N", "Al", "Al", "N", "N", "N", "N", "N", "Ga", "Ga", "Ga", "Al", "N", "Al", "N", "Al", "N", "Ga", "N", "Ga", "N", "Ga", "N", "Al", "N", "Al", "N", "Al", "N", "Ga", "N", "Ga", "N", "Ga", "N", "Al", "N", "Al", "N", "Al", "N", "Ga", "N", "Ga", "N", "Ga", "N", "Al", "N", "Al", "N", "Al", "N", "Ga", "N", "Ga", "N", "Ga", "N", "Al", "N", "Al", "N", "Al", "N", "Ga", "N", "Ga", "N", "Ga", "N", "Al", "Al", "N", "Al", "N", "N", "Ga", "N", "Ga", "N", "Ga", "N", "N", "Al", "N", "Al", "N", "Al", "N", "Ga", "Ga", "Ga", "N", "N", "Ni", "Si", "Si", "Ni", "Ni", "Si", "Si", "Ni", "Ni", "Ni", "Ni", "Ni", "Ni", "Ni", "Ni", "Ni", "Ni", "Ni", "Ni", "Si", "Si", "Si", "Si", "Ni", "Ni", "Ni", "Ni", "Ni", "Ni", "Ni", "Ni", "Ni", "Ni", "Ni", "Ni", "Si", "Si", "Si", "Si", "Ni", "Ni", "Ni", "Ni", "Ni", "Ni", "Ni", "Ni", "Ni", "Ni", "Ni", "Ni", "Si", "Si", "Si", "Si"], "cartesian_positions_angstrom": [[-1.482, 2.095, -16.971], [-8.542, 2.166, -16.86], [-1.503, 4.76, -16.694], [-3.842, 4.554, -16.514], [-3.812, 1.862, -16.577], [-6.23, 1.949, -16.57], [-6.183, 4.575, -16.421], [-8.469, 4.913, -16.416], [-0.318, 3.387, -15.423], [-2.469, 3.167, -15.068], [-4.95, 3.201, -15.066], [-0.56, 1.131, -14.938], [-7.585, 3.208, -14.872], [-2.641, 0.337, -14.687], [-4.97, 0.638, -14.538], [-7.775, 0.181, -14.127], [-3.309, 0.654, -13.111], [-6.388, 0.584, -13.134], [-9.17, 0.634, -13.136], [-9.095, 2.58, -13.144], [-6.314, 2.526, -13.108], [-3.196, 2.583, -13.077], [-3.175, 5.109, -11.37], [-9.42, 5.118, -11.387], [-9.424, 3.223, -11.373], [-6.288, 5.094, -11.35], [-3.167, 3.228, -11.297], [-6.269, 3.205, -11.311], [-1.571, 0.584, -10.482], [-1.56, 2.539, -10.467], [-4.728, 0.582, -10.425], [-7.86, 0.578, -10.422], [-7.858, 2.532, -10.418], [-4.721, 2.53, -10.394], [-1.57, 5.106, -8.651], [-1.566, 3.208, -8.647], [-4.72, 5.102, -8.616], [-7.863, 5.104, -8.618], [-7.863, 3.209, -8.616], [-4.719, 3.21, -8.596], [-3.137, 0.583, -7.725], [-0.006, 0.583, -7.722], [-6.292, 0.582, -7.707], [-0.004, 2.545, -7.718], [-3.134, 2.546, -7.718], [-6.293, 2.542, -7.702], [-6.291, 0.008, -5.896], [-6.292, 3.212, -5.894], [-3.143, 0.01, -5.905], [-3.142, 3.211, -5.904], [-9.438, 0.009, -5.904], [-9.437, 3.212, -5.904], [-7.864, 2.55, -4.994], [-7.864, 0.584, -4.994], [-4.718, 2.55, -4.994], [-4.718, 0.584, -4.994], [-1.573, 2.55, -4.994], [-1.573, 0.584, -4.994], [-4.718, 0.012, -3.178], [-4.718, 3.217, -3.178], [-1.573, 0.012, -3.178], [-1.573, 3.217, -3.178], [-7.864, 0.012, -3.178], [-7.864, 3.217, -3.178], [-6.291, 2.55, -2.27], [-6.291, 0.584, -2.27], [-3.145, 2.55, -2.27], [-3.145, 0.584, -2.27], [-9.436, 2.55, -2.27], [-9.436, 0.584, -2.27], [-3.145, 0.012, -0.454], [-3.145, 3.217, -0.454], [-9.436, 0.012, -0.454], [-9.436, 3.217, -0.454], [-6.291, 0.012, -0.454], [-6.291, 3.217, -0.454], [-4.718, 2.55, 0.454], [-4.718, 0.584, 0.454], [-1.573, 2.55, 0.454], [-1.573, 0.584, 0.454], [-7.864, 2.55, 0.454], [-7.864, 0.584, 0.454], [-1.573, 0.012, 2.27], [-1.573, 3.217, 2.27], [-7.864, 0.012, 2.27], [-7.864, 3.217, 2.27], [-4.718, 0.012, 2.27], [-4.718, 3.217, 2.27], [-3.145, 2.55, 3.178], [-3.145, 0.584, 3.178], [-9.436, 2.55, 3.178], [-9.436, 0.584, 3.178], [-6.291, 2.55, 3.178], [-6.291, 0.584, 3.178], [-9.436, 0.012, 4.994], [-9.436, 3.217, 4.994], [-6.291, 0.012, 4.994], [-6.291, 3.217, 4.994], [-3.145, 0.012, 4.994], [-3.145, 3.217, 4.994], [-1.576, 2.552, 5.904], [-1.58, 0.589, 5.909], [-7.865, 2.55, 5.894], [-7.865, 0.591, 5.894], [-4.715, 2.551, 5.897], [-4.712, 0.589, 5.905], [-7.875, 5.115, 7.716], [-4.711, 5.113, 7.731], [-4.709, 3.221, 7.701], [-1.595, 5.114, 7.739], [-7.871, 3.221, 7.696], [-1.593, 3.22, 7.713], [-6.29, 2.552, 8.582], [-6.287, 0.596, 8.601], [-0.01, 2.554, 8.603], [-0.024, 0.597, 8.614], [-3.155, 2.56, 8.64], [-3.158, 0.594, 8.706], [-6.282, 3.24, 10.368], [-6.327, 5.12, 10.419], [-9.437, 3.239, 10.391], [-9.436, 5.12, 10.44], [-3.164, 3.233, 10.446], [-3.171, 5.122, 10.56], [-7.88, 0.636, 11.224], [-7.845, 2.56, 11.29], [-1.562, 2.632, 11.383], [-4.746, 2.615, 11.38], [-4.797, 0.607, 11.459], [-1.555, 0.616, 11.448], [-7.789, 0.128, 13.151], [-5.44, 0.364, 13.199], [-1.197, 0.307, 13.233], [-5.776, 3.124, 13.433], [-1.168, 3.141, 13.548], [-8.162, 3.022, 13.689], [-3.421, 3.014, 13.719], [-9.342, 1.501, 14.834], [-4.63, 1.596, 14.966], [-4.608, 4.289, 15.174], [-2.236, 1.51, 14.973], [-9.318, 4.23, 15.212], [-6.948, 1.6, 15.0], [-2.252, 4.23, 15.328], [-6.945, 4.239, 15.266], [-1.015, 2.746, 16.798], [-8.188, 0.552, 16.826], [-5.746, 2.813, 16.826], [-3.471, 0.548, 16.862], [-1.075, 0.436, 16.898], [-8.127, 2.892, 16.792], [-5.796, 0.454, 16.907], [-3.423, 2.889, 16.814], [-9.324, 1.672, 18.692], [-6.979, 4.212, 18.426], [-4.611, 1.684, 18.691], [-2.254, 4.192, 18.426], [-2.251, 1.672, 18.652], [-9.325, 4.198, 18.462], [-6.977, 1.681, 18.633], [-4.609, 4.211, 18.484], [-1.097, 3.083, 20.298], [-8.119, 0.256, 20.273], [-5.828, 3.078, 20.279], [-3.411, 0.259, 20.284], [-1.066, 0.344, 20.262], [-8.154, 2.987, 20.306], [-5.792, 0.357, 20.258], [-3.444, 2.983, 20.309], [-9.326, 1.65, 21.872], [-6.965, 4.239, 22.14], [-4.635, 1.664, 21.885], [-2.255, 4.23, 22.14], [-2.26, 1.653, 21.927], [-9.318, 4.253, 22.105], [-6.969, 1.675, 21.918], [-4.634, 4.206, 22.086], [-0.997, 2.806, 23.674], [-8.109, 0.596, 23.78], [-5.81, 2.763, 23.785], [-3.552, 0.51, 23.726], [-1.067, 0.496, 23.704], [-8.123, 2.917, 23.7], [-5.827, 0.278, 23.888], [-3.472, 2.873, 23.635]]}}], "notes_on_the_results": {"notes": ["the search could add or remove atoms at the chemical potentials given, as if from a reservoir, and the interface energy includes what that gained; had the two crystals been their only source, with pure elements left over or the alloy's proportions shifted, the same cells would give 2.61 J/m², or less if those elements reacted in turn"]}, "run_times": ["structure search with the learned potential PET-MAD (185 atoms): 656 s on 16 vCPUs (Intel Xeon).", "r²SCAN relaxation in our DFT code (185 atoms): 523 s on 16 vCPUs (AMD EPYC).", "r²SCAN single point in our DFT code (185 atoms): 7,262 s on 16 vCPUs (AMD EPYC)."]}